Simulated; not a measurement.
{"formula": "La2MgAl", "space_group": "Fm-3m", "property": "optical response and colour of a metal", "method": {"name": "r²SCAN", "program": "dft", "known_error": "In our tests on 21 metals, its reflectance near 633 nm missed the measured one by 4 percentage points in the median, but by 19 to 28 in copper, TiN and AuAl₂, and in an earlier test by 38 in VN."}, "notes": ["The spectrum is that of independent particles, without local fields or spin–orbit coupling. The free electrons' damping isn't calculated, but taken as 0.1 eV. The transitions between bands are smeared by 0.1 eV, and their lifetimes, which would smooth peaks and dips, are left out.", "A reflectance is a flat surface's at normal incidence, and the colour is that of its mirror reflection in daylight. They and ε are means over polarisations. The film is free-standing and has that mean ε, and the sunlight is AM1.5G. The sphere is far smaller than the wavelength, and a value for a range is a mean over photon energy. The dip is the lowest clear local minimum from 390 to 750 nm, and its place is only rough.", "r²SCAN misplaces the f levels of La, so the transitions from or to them are unreliable.", "The lowest plasmon is taken as the first energy at which ε₁ rises through zero with an ε₂ under 2, or under 5 if that zero is sharp. The strongest peak of energy loss can lie far higher."], "structure": {"cell": {"a": 7.763}, "sites": [["La", "8c", 0.25, 0.25, 0.25], ["Mg", "4a", 0, 0, 0], ["Al", "4b", 0.5, 0.5, 0.5]], "relaxed_in": "r²SCAN", "starting_structure": "a calculated one from the Materials Project"}, "values": {"unscreened_plasma_energy_of_free_electrons_eV": 2.33, "lowest_plasmon_eV": 4.94, "interband_onset_eV": null, "width_of_clear_window_above_plasmon_eV": 0.0, "reflectance_percent": {"450 nm": 66, "550 nm": 58, "633 nm": 60, "650 nm": 60}, "permittivity_at_633_nm": {"ε1": -3.2, "ε2": 27}, "dip_in_reflectance": {"wavelength_nm": 560, "reflectance_percent": 58}, "interband_ε2": {"0.5 eV": 16, "0.75 eV": 38, "1 eV": 39, "1.25 eV": 38, "1.5 eV": 32, "2 eV": 25, "3 eV": 11, "5 eV": 3.8}, "plasmonic_quality_−ε1/ε2_at_633_nm": 0.12, "colour_CIELAB": {"L*": 81, "a*": 2, "b*": -5, "C*": 5}, "sunlight_absorbed_by_an_opaque_piece_percent": 40, "daylight_through_a_10_nm_film_percent": 19, "absorption_of_a_small_sphere_in_water_um2_per_um3": {"400 to 700 nm": 14, "700 to 1350 nm": 3.9}, "mean_interband_ε2_from_800_to_2500_nm": 36}, "ground_state": {"method": "r²SCAN", "program": "dft", "energy_above_hull_meV_per_atom": 24, "magnetic_order": "none"}, "notes_on_the_results": {"notes": ["The mean ε₁ first rises through zero at 0.32 eV, but with an ε₂ of 26 that is too damped to count as a plasmon. The lowest zero that is sharp, or has little loss, is the plasmon at 4.94 eV.", "Up to 8 eV, the mean ε₂ of the transitions between bands has local peaks of 44 at 0.7 eV, 44 at 1.1 eV and 6.3 at 6.1 eV. It is already over 1 at 0.3 eV, the lowest energy that is looked at, so no onset is given. It is over 1 at the plasmon, so no clear window, in which it would stay under 1, opens there.", "Between 0.5 and 5 eV, a small sphere of it in water absorbs with its most prominent peak at 4.72 eV, where its cross-section for each volume is 172 μm² per μm³ and ε is −2.7 + 2.7i. The sphere's plasmon needs ε₁ near −3.5 and a small ε₂."]}, "run_times": {"this_property": ["r²SCAN single point with independent-particle optics (4 atoms, 8×8×8 k-mesh, 76 bands, k·p interpolation between the k-points): 27 s on 4 vCPUs (AMD EPYC)."]}}